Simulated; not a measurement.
{"formula": "Y4GaTe3", "space_group": "Cmmm", "property": "orbital make-up of the electronic states", "method": {"name": "r²SCAN+rVV10, with Löwdin's projections of the states", "program": "our DFT code", "known_error": "In our tests on 61 crystals, our DFT code and VASP agreed within 0.05 eV on a centre and 1 point on a share nine times in ten, but another choice of orbitals often changes a share by 10 to 60% of itself, and typically moves a centre by 0.1 eV, or by 0.3 for an early metal's d and 0.7 for a metal's p."}, "notes": ["Our DFT code projects the states on free atoms' orbitals, made orthogonal by Löwdin's method, and our own script averages over energy, so counts and shares are approximate.", "A shell's centre is the mean energy of the middle 80% of its filled states, over all its element's atoms, and its marks are the means around their 10% and 90% points. Its count includes its share of the bonds, so a formally empty shell has one too.", "Energies are from the Fermi level, and states are counted down to −17 eV. A shell may have gaps between its marks, so its centre is a mean and needn't be a level. Weight in a distant band can pull a mark far out, and the centre too.", "Densities of states are of both spins, and are converged to about 5%, except beside narrow peaks and in dips. Those at the Fermi level are averaged over about 0.1 eV, so beside a steep edge they take in its tail.", "The rest of the states lies in shells that aren't named, such as most elements' outer s, or in no orbital, as between the atoms. Most metals' empty p shells aren't projected on, so their neighbours' counts and shares take in part of that weight.", "The d shell of Y is wide enough to take in part of the neighbours' states, so its weight in the filled states and at the Fermi level can be too high.", "These states are calculated without spin–orbit coupling, which would split Te 5p."], "caution": "The crystal's structure or ground state is in some doubt; see the notes after the results.", "values": {"filled_shells": {"Y 4d": {"electrons_per_atom": 2.1, "centre_eV": -2.84, "lower_mark_eV": null, "upper_mark_eV": -0.5}, "Ga 4s": {"electrons_per_atom": 1.2, "centre_eV": -6.07, "lower_mark_eV": -6.7, "upper_mark_eV": -4.5}, "Ga 4p": {"electrons_per_atom": 2.7, "centre_eV": -1.21, "lower_mark_eV": -3.3, "upper_mark_eV": -0.6}, "Te 5s": {"electrons_per_atom": 1.6, "centre_eV": -12.5, "lower_mark_eV": -12.9, "upper_mark_eV": -11.9}, "Te 5p": {"electrons_per_atom": 4.5, "centre_eV": -4.15, "lower_mark_eV": -5.3, "upper_mark_eV": -3.0}}, "states_at_the_fermi_level_per_eV_per_atom": 0.32, "mean_states_per_eV_per_atom_in_ranges_from_the_fermi_level": {"−1.5 to 0 eV": 0.51, "−0.3 to 0 eV": 0.3, "0 to 0.3 eV": 0.37, "0 to 1.5 eV": 0.53}, "shares_at_the_fermi_level_percent": {"Y 4d": 76, "Ga 4p": 11, "Te 5p": 8, "the rest": 5}, "states_at_the_fermi_level_per_eV_per_atom_of_its_element": {"Y 4d": 0.49, "Ga 4s": 0.002, "Ga 4p": 0.28, "Te 5s": 0.003, "Te 5p": 0.069}}, "structure": {"cell": {"a": 8.715, "b": 12.203, "c": 4.28}, "sites": [["Y", "4g", 0.2739, 0, 0], ["Y", "4j", 0, 0.266, 0.5], ["Ga", "2c", 0.5, 0, 0.5], ["Te", "2d", 0, 0, 0.5], ["Te", "4e", 0.25, 0.25, 0]], "relaxed_in": "r²SCAN+rVV10", "starting_structure": "a calculated one from the Alexandria database"}, "ground_state": {"method": "r²SCAN+rVV10", "program": "our DFT code", "energy_above_hull_meV_per_atom": 11, "magnetic_order": "none"}, "notes_on_the_results": {"notes": ["Part of Y 4d lies far down, among the s bands, which pull its lower mark down to −8.0 eV, so that isn't given as a value.", "Within 1.5 eV of the Fermi level the density of states, per eV and atom and averaged over about 0.1 eV, is highest (0.97) at −0.95 eV. It stays above half of that from −1.48 to −0.78 eV. Within 1.5 eV of the Fermi level it is lowest (0.22) at −0.35 eV.", "The remaining notes are on the crystal's structure and ground state.", "The crystal lies 11 meV per atom above another structure of this formula, one from Alexandria in space group P2/c."]}, "run_times": {"this_property": ["Our DFT code, r²SCAN+rVV10 single point with density of states (8 atoms, 200 k-points, 1,500-point k-mesh for the density of states): 28 s on 16 vCPUs (AMD EPYC)."]}}